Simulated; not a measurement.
{"property": "core-level binding energies and their shifts (XPS)", "surface": "bare W(110)", "species": "The face's own top atoms, with nothing added.", "structure_from": "r²SCAN+rVV10 in our DFT code relaxed it.", "series": ["Core levels of the close-packed faces of bare metals, changing the metal", "Core levels of the metals, nitrides and oxides that meet in selective deposition, changing the surface"], "slab": "The slab was cut from the bulk crystal, with 4 atomic layers. The lowest 2 are held at the bulk's places. Here its cell has 64 W in all, on 1.13 nm².", "definition": "A binding energy is the energy that takes one electron out of that atom's core shell, with the other electrons relaxed and the nuclei held, as in the main line of an X-ray photoelectron spectrum (XPS). It counts from the Fermi level. For a shift from a gas, the clean face's work function is added. A shift is this line less the other, so that a positive one is a higher binding energy. Its initial-state part is the change in the depth of the shell's Kohn–Sham level without a hole, and its final-state part is the rest, which is negative where the hole is better screened. Satellites, multiplets and vibrations are left out.", "method": "Plane-wave PAW DFT in VASP 6.6.1, in r²SCAN, RPBE and PBEsol, all on that one structure, with a cutoff of 450 eV, real-space projectors, Gaussian smearing of 0.15 eV, a Γ-centred 3×3 mesh, and the Coulomb kernel cut off across the vacuum. The PAW file is W_sv_GW. Each energy is the difference of two self-consistent total energies, with and without the hole (ΔSCF). The hole is spherical and has no spin, and the rest of the core is frozen. The runs have no spin. The electron goes to the Fermi level. Our own classical correction, for a charge and its mirror image with the calculated dipole, takes out the repulsion of the hole's periodic images. Charges are Bader's, from critic2, and count the hole's own. They're only a rough guide to a shift, since a hole makes its atom's basin swell, and the border between two atoms of one element moves easily. A bond here is a distance within about 0.4 Å of the sum of two covalent radii.", "scale": "The calculation gives only differences, so each functional is made to match one measured line of each element, which no shift depends on: W 4f7/2 at 31.4 eV from the Fermi level in tungsten (as given by the X-Ray Data Booklet).", "known_errors": "Our lab check was on faces of metals, clean and with atoms or small molecules. r²SCAN missed 19 measured shifts of the substrate's own top atoms by 0.07 eV on average, or 20% of their mean size (RPBE by 0.06 eV and PBEsol by 0.06 eV), and by 0.1 at most, and had the right sign in 15 of the 15 of 0.2 eV or more. It missed 34 binding energies by 0.20 eV on average, or 0.05% (RPBE by 0.26 eV and PBEsol by 0.27 eV), and by 0.7 at most. In a change of those from one species or surface to another it missed by 0.29 eV, or 23% of the changes' mean size. That met our own marks. It had no case like this one, with such a species on this sort of substrate, so these values' errors may be larger. On the molecules by which we chose the PAW files, r²SCAN's shifts differed on average from those of all-electron PySCF, whose whole core relaxes, by 0.07 eV for W (1%; 4 molecules; 0.03 eV in the final-state part alone). In tests on Al, Cu or Ru, a line moved by 0.02 eV on average and 0.07 at most with the holes twice as far apart, at the same coverage (6 holes, in PBEsol); by 0.01 eV on average and 0.02 at most with a finer k-mesh (6 holes, in PBEsol); by 0.04 eV on average and 0.14 at most with a cutoff of 600 eV and exact projectors (6 holes, in r²SCAN). At the top of a tall species the holes' distance moved one by 0.11 eV. No thicker slab of a metal was tested. A line also depends on its structure: bonds 0.02 Å shorter moved one molecule's Hf 4f by 0.22 eV.", "substrate": {"about": "Its own lines are of a hole in a supercell of 64 atoms of the bulk crystal, at the slab's calculated lattice. The scales' crystals have lattices of their own, so even a pure metal's line can differ a little from the one that sets its scale.", "binding_energy_eV": {"W 4f7/2": {"r²SCAN": 31.39, "RPBE": 31.39, "PBEsol": 31.39}}, "clean_face's_work_function_eV": {"r²SCAN": 4.92, "RPBE": 4.68, "PBEsol": 4.92}}, "lines": [{"line": "W 4f7/2", "atom": "W1", "which_is": "W bonded to 10 W", "atoms_like_it_with_itself": 16, "bond_lengths_ang": {"W": "2.68 to 3.16"}, "height_over_the_clean_face's_outermost_heavy_atom_ang": 0.0, "binding_energy_eV": {"r²SCAN": 31.16, "RPBE": 31.17, "PBEsol": 31.18}, "shifts": [{"from": "the substrate's own line", "eV": {"r²SCAN": -0.23, "RPBE": -0.23, "PBEsol": -0.21}, "initial-state_part_in_r²SCAN_eV": -0.07, "final-state_part_in_r²SCAN_eV": -0.16}], "in_r²SCAN": {"bader_charge_without_and_with_the_hole_e": [-0.06, -0.63], "correction_for_the_hole's_images_already_included_eV": 0.0}}, {"line": "W 4f7/2", "atom": "W2", "which_is": "W bonded to 14 W", "atoms_like_it_with_itself": 16, "bond_lengths_ang": {"W": "2.68 to 3.17"}, "height_over_the_clean_face's_outermost_heavy_atom_ang": -2.2, "binding_energy_eV": {"r²SCAN": 31.4, "RPBE": 31.4, "PBEsol": 31.41}, "shifts": [{"from": "the substrate's own line", "eV": {"r²SCAN": 0.0, "RPBE": 0.01, "PBEsol": 0.02}, "initial-state_part_in_r²SCAN_eV": -0.04, "final-state_part_in_r²SCAN_eV": 0.04}], "in_r²SCAN": {"bader_charge_without_and_with_the_hole_e": [0.06, -0.62], "correction_for_the_hole's_images_already_included_eV": 0.0}}], "agreement_of_the_functionals": {"shifts_whose_sign_they_agree_on": 1, "shifts_whose_sign_they_disagree_on": 0, "other_shifts_within_0.1_eV_of_zero_in_one_or_more": 1, "their_mean_span": "0.02 eV, or 16% of the shifts' mean size"}, "structure": {"about": "In Å, with z along the outward normal. The atoms with lines are numbered, and the slab's nearest atoms follow.", "cell_ang": [[10.951, 0.0, 0.0], [-3.65, 10.325, 0.0], [0.0, 0.0, 17.0]], "atoms": ["W1 0.00 0.00 0.00", "W2 -0.91 -1.29 -2.16", "W 0.91 1.29 -2.16", "W -1.83 -2.58 0.00", "W 0.00 0.00 -4.41", "W -3.65 -1.29 -2.16", "W -1.82 1.29 -2.16", "W 0.00 -3.87 -2.16", "W 1.82 -1.29 -2.16", "W -2.74 0.00 0.00", "W -0.91 2.58 0.00", "W 0.91 -2.58 0.00", "W 2.74 0.00 0.00", "W -1.83 -2.58 -4.41", "W -2.74 -3.87 -2.16", "W 1.82 2.58 0.00", "W -2.74 0.00 -4.41", "W 0.91 -2.58 -4.41"]}, "run_times": ["the ground state of a slab in VASP, in PBEsol and then RPBE and then r²SCAN (64 atoms): 3,112 s on 16 vCPUs (AMD EPYC).", "a core hole of a slab in VASP, in PBEsol and then RPBE and then r²SCAN, 2 runs (64 atoms): 5,350 to 6,133 s each on 16 vCPUs (AMD EPYC, Intel Xeon).", "a ground state or a core hole in VASP, with no result as it ran out of memory: 1,073 s on 16 vCPUs (AMD EPYC).", "the ground state of a crystal in VASP, in PBEsol and then RPBE and then r²SCAN (64 atoms): 2,827 s on 32 vCPUs (AMD EPYC).", "a core hole of a crystal in VASP, in PBEsol and then RPBE and then r²SCAN (64 atoms): 8,040 s on 16 vCPUs (AMD EPYC)."]}